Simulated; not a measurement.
{"formula": "ZrCuGa2", "space_group": "P4/mmm", "property": "orbital make-up of the electronic states", "method": {"name": "r²SCAN, with Löwdin's projections of the states", "program": "our DFT code", "known_error": "In our tests on 61 crystals, our DFT code and VASP agreed within 0.05 eV on a centre and 1 point on a share nine times in ten, but another choice of orbitals often changes a share by 10 to 60% of itself, and typically moves a centre by 0.1 eV, or by 0.3 for an early metal's d and 0.7 for a metal's p."}, "notes": ["Our DFT code projects the states on free atoms' orbitals, made orthogonal by Löwdin's method, and our own script averages over energy, so counts and shares are approximate.", "A shell's centre is the mean energy of the middle 80% of its filled states, over all its element's atoms, and its marks are the means around their 10% and 90% points. Its count includes its share of the bonds, so a formally empty shell has one too.", "Energies are from the Fermi level, and states are counted down to −12 eV, or −17 for Zr 4d, Ga 4s and Ga 4p. A shell may have gaps between its marks, so its centre is a mean and needn't be a level. Weight in a distant band can pull a mark far out, and the centre too.", "Densities of states are of both spins, and are converged to about 5%, except beside narrow peaks and in dips. Those at the Fermi level are averaged over about 0.1 eV, so beside a steep edge they take in its tail.", "The rest of the states lies in shells that aren't named, such as most elements' outer s, or in no orbital, as between the atoms. Most metals' empty p shells aren't projected on, so their neighbours' counts and shares take in part of that weight."], "structure": {"cell": {"a": 4.025, "c": 3.948}, "sites": [["Zr", "1a", 0, 0, 0], ["Cu", "1c", 0.5, 0.5, 0], ["Ga", "2e", 0, 0.5, 0.5]], "relaxed_in": "r²SCAN", "starting_structure": "a calculated one from the Alexandria database"}, "values": {"filled_shells": {"Zr 4d": {"electrons_per_atom": 3.4, "centre_eV": -2.26, "lower_mark_eV": -6.0, "upper_mark_eV": -0.4}, "Cu 3d": {"electrons_per_atom": 9.7, "centre_eV": -2.99, "lower_mark_eV": -3.8, "upper_mark_eV": -1.9}, "Ga 4s": {"electrons_per_atom": 1.1, "centre_eV": -6.59, "lower_mark_eV": -9.3, "upper_mark_eV": -2.4}, "Ga 4p": {"electrons_per_atom": 2.2, "centre_eV": -3.3, "lower_mark_eV": -7.6, "upper_mark_eV": -0.8}}, "states_at_the_fermi_level_per_eV_per_atom": 0.32, "mean_states_per_eV_per_atom_in_ranges_from_the_fermi_level": {"−1.5 to 0 eV": 0.55, "−0.3 to 0 eV": 0.32, "0 to 0.3 eV": 0.31, "0 to 1.5 eV": 0.25}, "shares_at_the_fermi_level_percent": {"Zr 4d": 57, "Ga 4p": 25, "Cu 3d": 10, "Ga 4s": 2, "the rest": 6}, "states_at_the_fermi_level_per_eV_per_atom_of_its_element": {"Zr 4d": 0.73, "Cu 3d": 0.13, "Ga 4s": 0.014, "Ga 4p": 0.16}}, "ground_state": {"method": "r²SCAN", "program": "our DFT code", "energy_above_hull_meV_per_atom": 23, "magnetic_order": "none"}, "notes_on_the_results": {"notes": ["Within 1.5 eV of the Fermi level the density of states, per eV and atom and averaged over about 0.1 eV, is highest (0.84) at −1.25 eV. Within 1.5 eV of the Fermi level it is lowest (0.17) at +1.30 eV."]}, "run_times": {"this_property": ["Our DFT code, r²SCAN single point with density of states (4 atoms, 9×9×9 k-mesh, 4,352-point k-mesh for the density of states): 16 s on 4 vCPUs (AMD EPYC)."]}}